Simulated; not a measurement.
{"formula": "K3ZnFe2F9", "space_group": "C2", "property": "refractive index and optical absorption", "method": {"name": "r²SCAN+U by independent particles, moved to HSE06's gap, without excitons, local fields, phonons or spin–orbit coupling", "program": "dft", "known_error": "We have no test on magnets, and in our tests on 54 other crystals with direct gaps over 1.2 eV, it missed the refractive index measured below the gap by 3% on average."}, "notes": ["In a magnet one shift for all transitions is crude, and those within an ion's own shell, which colour many such crystals, are missing.", "The onsets share the error of HSE06's gap. In our tests on 44 magnetic insulators of 3d metals, HSE06 missed the measured gap, mostly an edge of absorption, by 0.7 eV on average, and was usually too wide.", "The remaining notes are on the crystal's structure and ground state.", "In our tests on five chlorides and bromides, the gap in r²SCAN with a U was up to 1.5 eV too narrow. We have tested no fluoride, whose gap may be several eV too narrow.", "r²SCAN+U can choose the wrong magnetic order, or give one to a crystal that really has none.", "With a U, an order of the d orbitals can distort a crystal far more than it really does."], "structure": {"cell": {"a": 10.074, "b": 5.77, "c": 7.099, "beta": 90.69}, "sites": [["K", "2a", 0, 0, 0], ["K", "4c", 0.1658, 0.5078, 0.3346], ["Zn", "2b", 0, 0.0081, 0.5], ["Fe", "4c", 0.1673, 0.503, 0.8312], ["F", "2a", 0, 0.4954, 0], ["F", "4c", 0.084, 0.7661, 0.6656], ["F", "4c", 0.0854, 0.2629, 0.6616], ["F", "4c", 0.1613, 0.0116, 0.335], ["F", "4c", 0.2491, 0.7368, 0.0034]], "relaxed_in": "r²SCAN+U (U = 2.5 eV on Fe)", "starting_structure": "a calculated one from the Alexandria database"}, "values": {"refractive_index_at_long_wavelengths": 1.5, "electronic_permittivity": 2.25, "refractive_index_at_589_nm": 1.51, "birefringence_at_long_wavelengths": 0.001, "birefringence_at_589_nm": 0.001, "abbe_number": 71, "onset_of_direct_absorption_at_1_per_μm_eV": 6.01, "onset_above_band_gap_eV": 2.34, "onset_of_direct_absorption_at_10_per_μm_eV": 6.68, "direct_absorption_at_589_nm_per_μm": 0, "efficiency_of_an_ideal_solar_cell_0.5_μm_thick_by_direct_absorption_percent": 0.0}, "ground_state": {"method": "r²SCAN+U", "program": "dft", "energy_above_hull_meV_per_atom": 2, "magnetic_order": "antiferromagnetic"}, "notes_on_the_results": {"notes": ["Every transition is moved up by 0.61 eV, which makes the least direct gap 3.71 eV, as in HSE06. The band gap in HSE06 is 3.67 eV, and without phonons nothing is absorbed between the two.", "The transition across r²SCAN+U's least direct gap, at Γ, is forbidden or nearly so: its Kane energy 2|p|²/m is under 0.01 eV. No transition at that point up to 3.0 eV higher has a mean Kane energy of 1 eV.", "Direct absorption that is under 1 per μm, but can still matter in a thick piece, begins at the least direct gap of 3.71 eV.", "The polarisations' onsets lie close together: their spread, from where one reaches 1 per μm to where all do, is 0.08 eV.", "Up to 11 eV, the mean ε₂, smoothed by 0.1 eV, has peaks of 0.43 at 6.7 eV and 1.4 at 8.9 eV.", "The remaining notes are on the crystal's structure and ground state.", "The crystal's relaxation began in space group P-3m1 with 15 atoms in the primitive cell, and didn't keep that symmetry."]}, "run_times": {"this_property": ["HSE06 single point with band energies (15 atoms, 36 k-points, bands at 4 k-points, spin-polarised): 1.7 min on 16 vCPUs (Intel Xeon).", "r²SCAN+U single point with independent-particle optics (15 atoms, 240 k-points, 120-point k-mesh for the optics, 122 bands, k·p interpolation between the k-points, spin-polarised): 2.7 min on 16 vCPUs (Intel Xeon).", "r²SCAN+U single point with independent-particle optics (15 atoms, 240 k-points, 1 k-point for the optics, 34 empty bands, spin-polarised): 3.7 min on 16 vCPUs (Intel Xeon).", "Together these used 2.1 vCPU-hours."]}}